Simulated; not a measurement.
{"property": "XPS core-level shifts at a defect", "host": "α-Al₂O₃", "formula": "Al2O3", "space_group": "R-3c", "defect": "Ca on a site of Al next to a vacancy of O", "symbol": "Ca_Al–v_O(-1)", "charge": -1, "series": ["Core-level shifts of Ca in α-Al₂O₃", "Core-level shifts of the host's atoms around a guest on a site of Al next to a vacancy of O in α-Al₂O₃"], "method": "Every value is calculated by DFT, and not measured, in the plane-wave PAW program VASP 6.6.1. The cell has 190 sites, on a lattice from r²SCAN in our DFT code, with one mean-value k-point, a cutoff of 410 eV and the PAW files Al_GW, Ca_sv and O. The start is the lowest state of this charge in an earlier search of many sites, shapes and spins, in r²SCAN and HSE06. Its relaxation is in the meta-GGA r²SCAN, as a closed shell. That state's bonds, charges and core levels are used to choose at most three atoms, within 5.5 Å of the defect. On that structure, r²SCAN, the screened hybrid HSE06 and the GGA PBEsol give each one's binding energy as the difference of two total energies (ΔSCF), without and with a whole core hole. Its electron leaves the cell, the valence electrons relax, and the atoms and the other core electrons are held. The hole has no spin, and there is no spin–orbit coupling. Such an energy holds a constant of the PAW file, so only its shift is given, from a reference in the same supercell. Our own code aligns each cell with the perfect one by its far atoms' core levels, and takes out the potential of a charged defect's images, as Kumagai and Oba's point charges (Phys. Rev. B 89, 195205) in the crystal's calculated static permittivity. Bader charges are from critic2, with the smooth valence density summed in the whole density's basins, so they can differ from all-electron ones. The warm-ups start from neutral atoms' density, which in a charged cell draws a harmless warning from VASP's mixer (BRMIX).", "definitions": "A positive shift is to a higher binding energy. It's that between two peaks of one sample, with one Fermi level, in the limit of few defects. A defect that moves the Fermi level also moves all the peaks together, which isn't counted. A charged defect's own potential is counted, with no screening by free carriers or by a nearby defect of the other sign. The initial-state part is from the Kohn–Sham core level in the ground state, and the screening part is the rest, which is negative where the electrons screen the hole better than at the reference. The final state is the one that an SCF with a closed shell reached, and there are no satellites, widths or intensities. Few atoms lie beside a dilute defect, so a shift doesn't show that its peak could be seen. A small v is a vacancy.", "lab_check": "This method missed its lab check, whose mark was a mean miss of 25%. On 36 shifts of a host's atom with one or two known bonds changed, r²SCAN's mean miss was 0.63 eV, or 56% of the measured shifts' mean size (59% in HSE06 and 52% in PBEsol). Of the 34 that were measured at 0.3 eV or more, it gave 33 the right sign and 1 almost no shift, but it gave the smaller shift of Si–H in silicon the wrong sign. All are lines of O, C, Si, Ge or As, so no metal's line was checked, and none was measured at a lone defect in a bulk crystal. They are of the same bond at a surface, at an interface or in a film, where its strain, screening and charge differ. Our shift was too large in 13 of the 14 where our defect was charged (mostly O–H), and too small in 15 of the 22 where it was neutral. On 6 shifts between two forms of a guest, mostly in heavily doped or implanted samples, r²SCAN's mean miss was 2.55 eV (89%), with every sign right. Most of that miss is from two shifts in SiO₂ between forms of opposite charge, which it made about 2.5 times too large.", "known_error": "In our tests in r²SCAN, a cell about twice as large moved 35 shifts at 16 charged defects by a mean 0.02 eV (1.5% of their mean size) and at most 0.08, and 12 shifts at 6 neutral ones by a mean 0.04 eV (6%) and at most 0.15, at a deep defect in silicon. A cutoff of 600 eV with harder PAW files for the light elements moved 20 shifts by a mean 0.01 eV (0.7%). Like atoms' core levels in the perfect cells differ by up to 0.04 eV, and mostly by under 0.01, so a shift of under 0.1 eV means little. Searching 61 defects again, with three times the random moves, found a lower state at 7 of their 183 stable charges (4%).", "notes": ["Any electrons in the empty site are counted in its neighbours' Bader charges, and can be shared out unevenly among like atoms, so only their sum is reliable.", "In our tests on a few gas molecules, the frozen core of this PAW file for Al put two Al 2p shifts a mean 0.15 eV (12%) off all-electron ΔSCF's in PySCF."], "lines": [{"line": "Ca 2p", "atom": "Ca1", "which": "the defect's own Ca", "neighbours_in_r²SCAN": "5 O at 2.10 to 2.43 Å", "Bader_charge_in_r²SCAN_e": 1.43, "against": "the line of Ca_Al(-1) in the same crystal", "shift_eV": {"r²SCAN": -0.03, "HSE06": -0.01, "PBEsol": 0.0}, "agreement_between_methods": "The three methods agree that it's within 0.1 eV of zero. They span 0.03 eV.", "parts_in_r²SCAN_eV": {"initial_state": 0.47, "screening": -0.5}, "alignment_and_images_included_in_r²SCAN_eV": -0.03, "reference_sites_in_r²SCAN": [{"neighbours": "6 O at 2.08 to 2.29 Å", "Bader_charge_e": 1.49}]}, {"line": "O 1s", "atom": "O6", "which": "the O whose bonds the defect changes most, or one of several such, which is on or near a site of its own, 2.1 Å from the nearest part of the defect", "neighbours_in_r²SCAN": "3 Al at 1.79 to 1.91 Å and 1 Ca at 2.10 Å", "Bader_charge_in_r²SCAN_e": -1.62, "against": "the line of O in the perfect crystal", "shift_eV": {"r²SCAN": -1.13, "HSE06": -1.11, "PBEsol": -1.07}, "agreement_between_methods": "The three methods agree on the sign. They span 0.06 eV, or 5% of their mean size.", "parts_in_r²SCAN_eV": {"initial_state": -1.2, "screening": 0.07}, "alignment_and_images_included_in_r²SCAN_eV": -0.35, "reference_sites_in_r²SCAN": [{"neighbours": "4 Al at 1.86 to 1.97 Å", "Bader_charge_e": -1.67}]}, {"line": "Al 2p", "atom": "Al2", "which": "the Al whose bonds the defect changes most, or one of several such, which is on or near a site of its own, 1.8 Å from the nearest part of the defect", "neighbours_in_r²SCAN": "5 O at 1.85 to 2.02 Å", "Bader_charge_in_r²SCAN_e": 1.38, "against": "the line of Al in the perfect crystal", "shift_eV": {"r²SCAN": -1.32, "HSE06": -1.25, "PBEsol": -1.18}, "agreement_between_methods": "The three methods agree on the sign. They span 0.14 eV, or 11% of their mean size.", "parts_in_r²SCAN_eV": {"initial_state": -0.68, "screening": -0.64}, "alignment_and_images_included_in_r²SCAN_eV": -0.35, "reference_sites_in_r²SCAN": [{"neighbours": "6 O at 1.86 to 1.97 Å", "Bader_charge_e": 2.51}]}], "structure_in_r²SCAN": {"shape": "One Ca lies 0.40 Å from a 6-fold site of Al, with 5 O at 2.10 to 2.43 Å. A 4-fold site of O is empty, 1.55 Å from the Ca.", "largest_force_eV_per_Å": 0.02, "triplet_above_the_closed_shell_at_this_structure_and_k_point_eV": 2.87, "nearest_and_most_shifted_atoms": {"columns": "atom, x, y and z (Å from the defect's middle), Bader charge (e), and initial-state shift (eV; Al 2p, Ca 2p and O 1s) from its own site in the perfect crystal, or for one of the defect's own atoms from its reference", "rows": ["Ca1 -0.411 0.612 -0.239 +1.43 +0.47", "Al2 -0.435 -1.993 1.061 +1.38 -0.68", "Al3 1.835 -0.674 1.518 +2.33 -0.62", "Al4 1.926 -0.645 -1.127 +2.42 -0.44", "O5 0.342 2.503 0.286 -1.62 -1.16", "O6 -2.450 0.640 0.278 -1.62 -1.20", "O7 1.042 0.701 -2.012 -1.64 -0.92", "O8 -1.310 -0.561 -2.009 -1.64 -0.99", "O9 -1.242 2.081 -1.991 -1.64 -1.05", "O10 2.578 0.656 0.221 -1.70 -0.16", "O11 2.653 -1.910 0.212 -1.71 -0.31", "O12 1.110 0.875 2.351 -1.69 -0.21", "O13 0.969 -2.024 2.464 -1.70 -0.39", "O14 -1.241 -0.696 2.378 -1.69 -0.26", "O15 1.146 -2.118 -1.933 -1.69 -0.24", "O16 -2.151 -1.862 0.236 -1.68 -0.35", "Al17 -0.512 0.757 -3.157 +2.51 -0.63", "O18 0.213 4.872 0.232 -1.67 -0.63"]}, "references": {"Ca_Al(-1)": "One Ca lies on a 6-fold site of Al, with 6 O at 2.08 to 2.29 Å."}, "primitive_cell_Å": ["-4.7596 0.0000 0.0000", "2.3798 -4.1219 0.0000", "-2.3798 1.3740 4.3321"], "supercell_matrix": [[-2, -3, -1], [0, 2, -1], [3, 0, -1]], "nearest_image_Å": 12.7}, "run_times": ["r²SCAN relaxation in VASP, with core levels and a triplet's single point, 2 runs (189 to 190 atoms): 633 to 769 s each on 16 vCPUs (AMD EPYC, Intel Xeon).", "r²SCAN relaxation of the perfect cell in VASP, with core levels and Bader charges (190 atoms): 284 s on 16 vCPUs (AMD EPYC).", "r²SCAN single point in VASP, and its Bader charges in critic2, 3 runs (189 to 190 atoms): 166 to 316 s each on 16 vCPUs (AMD EPYC).", "r²SCAN single points without a core hole and with each, in VASP, from a semilocal warm-up, 4 runs (189 to 190 atoms): 305 to 1,173 s each on 16 vCPUs (AMD EPYC).", "HSE06 single point without a core hole, in VASP, from a semilocal warm-up, 3 runs (189 to 190 atoms): 979 to 1,094 s each on 16 vCPUs (AMD EPYC).", "HSE06 single point with a core hole, in VASP, from a semilocal warm-up, 6 runs (189 to 190 atoms): 966 to 1,539 s each on 16 vCPUs (AMD EPYC, Intel Xeon).", "PBEsol single points without a core hole and with each, in VASP, from a semilocal warm-up, 4 runs (189 to 190 atoms): 177 to 326 s each on 16 vCPUs (AMD EPYC).", "PBEsol single point without a core hole, in VASP, from a semilocal warm-up (190 atoms): 63 s on 16 vCPUs (Intel Xeon)."]}